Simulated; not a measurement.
{"formula": "Na3Eu3AlP4", "space_group": "P6_3mc", "property": "electric field gradients and quadrupole couplings", "method": {"name": "r²SCAN", "program": "dft", "known_error": "In our tests on 74 crystals, none a known magnet or with a U, 83 quadrupole couplings lay typically 10% from the measured ones, but small ones can be far off, and in four salts with nearly degenerate d orbitals Fe's Mössbauer splittings were mostly 1.6 to 3 times too large."}, "notes": ["The gradients are for atoms at rest. Vzz is the tensor's principal value of largest size. A coupling is the size of eQVzz/h, for the isotope's tabulated quadrupole moment Q (Stone, IAEA, INDC(NDS)-0833, 2021). A site's number counts its element's sites in the structure's order.", "Spin–orbit coupling is left out, which can move the gradients at and beside Eu. In our tests it moved some heavy elements' by next to nothing, and Bi's in Bi₂Se₃ by over half.", "We haven't compared a gradient at Eu with measurement, so the known error doesn't cover it.", "The gradients are those of the magnetic state, whose order, uneven filling of the orbitals or slight distortion can give a site a gradient or an asymmetry that the structure's symmetry forbids. Where it makes a site's atoms differ, the largest is given. An NQR line leaves out the hyperfine field of that order, which would split it.", "The remaining notes are on the crystal's structure and ground state.", "r²SCAN can make the volume of a compound of divalent Eu 5% too small.", "r²SCAN can choose the wrong magnetic order in a metal."], "caution": "Some of these results are doubtful; see the notes after them.", "structure": {"cell": {"a": 9.301, "c": 7.18}, "sites": [["Na", "6c", 0.1337, 0.8663, 0], ["Eu", "6c", 0.4762, 0.5238, 0.3297], ["Al", "2b", "1/3", "2/3", 0.7048], ["P", "2b", "1/3", "2/3", 0.0483], ["P", "6c", 0.1917, 0.8083, 0.606]], "relaxed_in": "r²SCAN", "starting_structure": "a guess, made by putting other elements into another crystal's structure, and relaxing or resizing it with learned potentials"}, "values": {"sites": {"Na": {"Vzz_1e21_V_per_m2": 1.2, "asymmetry": 0.93, "isotope": "23Na", "quadrupole_coupling_size_MHz": 3.03, "highest_NQR_line_MHz": 1.72}, "Eu": {"Vzz_1e21_V_per_m2": -7.43, "asymmetry": 0.7, "isotope": "151Eu", "quadrupole_coupling_size_MHz": 162, "highest_NQR_line_MHz": 45.1}, "Al": {"Vzz_1e21_V_per_m2": 0.98, "asymmetry": 0.0, "Vzz_axis": "along c (towards a neighbouring P)", "isotope": "27Al", "quadrupole_coupling_size_MHz": 3.47, "highest_NQR_line_MHz": 1.04}, "P1": {"Vzz_1e21_V_per_m2": 1.29, "asymmetry": 0.0}, "P2": {"Vzz_1e21_V_per_m2": 3.47, "asymmetry": 0.02}}}, "ground_state": {"method": "r²SCAN", "program": "dft", "energy_above_hull_meV_per_atom": 0, "magnetic_order": "ferromagnetic"}, "notes_on_the_results": {"notes": ["By Löwdin's projections, Al's p orbital along the axis of Vzz holds 0.63 electrons, and the two across it 0.64 each on average. These counts move charge from anions to cations, so they compare only between sites with like neighbours, and to about 0.03 electron. In our tests an imbalance of under 0.2 electron followed the gradient poorly.", "At Na, Eu, P1 and P2, a coarser mesh of k-points may change the gradient by up to a quarter, or by 0.04 × 10²¹ V/m² where it is small.", "Where the asymmetry is near 1, Vzz's sign and axis say little.", "The remaining notes are on the crystal's structure and ground state.", "r²SCAN puts europium's filled 4f states too high, which often closes a gap, and then makes its magnetic order unreliable. In that functional the crystal's electrons nearly fill whole bands, so the real one may well be a semiconductor."]}, "run_times": {"this_property": ["r²SCAN single point with electric field gradients, 2 runs (22 atoms, spin-polarised): 2.2 min (189 k-points) and 5.2 min (441 k-points) on 16 vCPUs (Intel Xeon).", "r²SCAN single point (22 atoms, 252 k-points, spin-polarised): 2.7 min on 16 vCPUs (Intel Xeon).", "Together these used 2.7 vCPU-hours."]}}